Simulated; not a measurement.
{"step": "Ni(dmap)2* → Ni(CH3N(CH2)CH2CH(CH3)O)(dmap)* + H*", "abbreviations": {"dmap": "1-dimethylamino-2-propoxide, C5H12NO"}, "face": "Ni(111)", "about": "Part of a network of reactions for the thermal atomic layer deposition of Ni on itself. The slab was cut from the crystal at rev-vdW-DF2's lattice (a = 3.497 Å), and is 6.1 Å thick, with its lowest 50% of atoms held. It's a magnet in rev-vdW-DF2, with up to 0.7 μB on an atom, and the learned potentials that proposed its structures take no spin. In rev-vdW-DF2's tests of this slab with Cl, CO and an adatom, a finer k-mesh than the energies' moved an energy of adsorption by up to 0.01 eV (0.8%), a wider cell (where the site was the same) by 0.007 eV (0.4%), and more held layers by 0.01 eV (0.6%), where the percentages are of those energies' mean size. r²SCAN+rVV10 makes the clean slab a stronger magnet than rev-vdW-DF2 does (0.81 μB an atom against 0.65), and can stand apart on it: counted from CH₄ and H₂, it puts a C atom 0.48 eV higher, against at most 0.13 on the pure metals without spin.", "method": "Plane-wave PAW DFT in our DFT code. rev-vdW-DF2 made the structures and vibrations, from starts that learned potentials proposed, and r²SCAN+rVV10, optB88-vdW and RPBE are single points on those structures. optB88-vdW is close kin to rev-vdW-DF2, so their agreement shows little, and RPBE has no dispersion, so it binds large fragments too weakly. A star marks what is adsorbed. Each fragment is alone in its cell on a clean face, where a film that grows is crowded and rough. Energies are electronic, with no zero-point energy unless they say so. The slab is Ni100, with its lowest 50 atoms held, in a cell of 1.32 nm² by 25 Å, with a dipole correction. Its k-mesh is 2×2 shifted for structures and 2×2 shifted for energies, which are extrapolated from a Gaussian smearing of 0.2 eV. Each energy had a search for lower electronic states. rev-vdW-DF2's also tested for a magnet, and the other methods have spin only where it found one. Wavenumbers are with the slab held still, so by the reduced mass the stretch of a bond to one of its atoms is too low, by up to about half where that atom is much the lighter. Reactants and products are each at their lowest found, and apart, from runs that aren't among those timed here. For a metal complex that any cycle doses, a whole silane, H2, O2, O3 and N2O, that is only among the forms in which it lands from the gas. Free molecules and solids were relaxed in rev-vdW-DF2 too, in cells and meshes of their own, and each method has one cutoff for them and the slab. Atoms count as bonded within 1.22 times the sum of their covalent radii plus 0.1 Å, and hollows of different stacking aren't told apart.", "search": "The learned potential PET-MAD began 18 scans and 40 guesses with the bonds half made, and refined the lowest, which it also tried at 24 other places. Another learned potential climbed from 32 copies of the lowest tops. DFT tried 4 of the lowest paths, and a lower one may exist. Moves between sites and conformers are taken to be faster than the step. One calculator jumped between all these structures, which is the likely cause of any warning on its trajectory's energy.", "known_errors": ["Against 15 barriers of small molecules on Ru, Rh, Ir and NiAl, derived from measurements (three are those of functionals that match molecular beams, one of them RPBE), the mean absolute error was 0.41 eV (46% of the mean size) in rev-vdW-DF2, 0.50 (55%) in r²SCAN+rVV10, 0.35 (39%) in optB88-vdW and 0.16 (18%) in RPBE. On average rev-vdW-DF2 put the 7 from the gas 0.56 eV (77%) too low, the 5 splittings on the surface 0.29 eV (31%) too low and the 3 recombinations 0.28 eV (22%) too high. In rev-vdW-DF2, 29 differences between them of over 0.2 eV (0.87 on average) were 58% off, and 86% had the right sign. So rev-vdW-DF2 missed our pass mark (0.2 eV and 25%, with differences under 50% off and 85% right in sign). RPBE met it. Trends between faces are barely tested. No measured case had a halogen, a precursor or a large ligand, or was on Mo or a silicide.", "In all 26 whole reactions that were checked against tabulated enthalpies (of metal halides, carbonyls and RuO₄), all four methods put the way from the gaseous precursor to the film too far uphill, by a mean 1.6 to 1.9 eV a molecule (47% to 57% of the mean size). Their spread doesn't show this error, and how it's shared among the steps is unknown.", "A random 162 steps were searched again on PET-MAD alone, about three times as hard and from another seed. In rev-vdW-DF2 its top was over 0.1 eV lower (about 14% of a typical barrier) in 24, and that much higher in 11. Only 10 of the lower ones were converged saddles that lead to the products, and those were at most 0.5 eV lower.", "As a test of the program alone, VASP made r²SCAN+rVV10 single points on the same structures for 1099 steps of smaller fragments without spin. Its barriers differed from our DFT code's by a mean 0.004 eV (0.6% of their mean size), and by at most 0.03."], "outcome": "The top is a saddle that was converged on DFT's forces, with a negative curvature along its mode. DFT relaxations from its two sides gave the structures before and after it. Those could stop at 0.05 eV/Å, so either may be a shelf and no true minimum.", "top_above_the_reactants_eV": {"rev-vdW-DF2": 0.81, "r²SCAN+rVV10": 0.89, "optB88-vdW": 0.92, "RPBE": 1.14, "range": "0.33 eV, 35% of their mean size (0.11 eV without RPBE)"}, "top_above_the_free_molecule_eV": {"rev-vdW-DF2": -1.47, "r²SCAN+rVV10": -2.09, "optB88-vdW": -1.61, "RPBE": 1.36, "range": "3.45 eV, 211% of their mean size (0.62 eV without RPBE)", "signs": "differ, but only by RPBE's"}, "reaction_energy_eV": {"rev-vdW-DF2": -0.37, "r²SCAN+rVV10": -0.42, "optB88-vdW": -0.21, "RPBE": 0.2, "range": "0.62 eV, 207% of their mean size (0.21 eV without RPBE)", "signs": "differ, but only by RPBE's"}, "rates": {"about": "By transition-state theory, at kT/h over the highest in free energy of the top and the two sides, with no tunnelling, diffusion or count of equivalent paths. Where two fragments meet, a constant is per site, and is to be multiplied by both coverages. The adsorbate's atoms vibrate harmonically on a rigid slab, with imaginary modes and those under 50 cm⁻¹ raised to that, which understates the entropy of what is loosely bound.", "°C": [200, 300, 400], "forward": {"rev-vdW-DF2_zero_point_change_to_the_top_eV": -0.19, "rev-vdW-DF2_prefactor_over_the_top_at_300_°C_per_s": "2.0e+12", "log10_rate_constant_per_s": {"rev-vdW-DF2": [5.6, 6.8, 7.7], "r²SCAN+rVV10": [4.8, 6.2, 7.2], "optB88-vdW": [4.5, 5.9, 6.9], "RPBE": [2.1, 4.0, 5.3], "range": [3.5, 2.8, 2.4], "range_without_RPBE": [1.1, 0.9, 0.8]}}, "backward": {"rev-vdW-DF2_zero_point_change_to_the_top_eV": -0.02, "rev-vdW-DF2_prefactor_over_the_top_at_300_°C_per_s": "8.3e+12", "log10_rate_constant_per_s": {"rev-vdW-DF2": [0.5, 2.7, 4.3], "r²SCAN+rVV10": [-0.9, 1.6, 3.3], "optB88-vdW": [1.1, 3.2, 4.7], "RPBE": [3.1, 4.8, 6.1], "range": [4.0, 3.2, 2.8], "range_without_RPBE": [2.0, 1.6, 1.4]}}, "from_the_gas": {"about": "Of an ideal gas that is trapped at every collision, and then either leaves or takes this step, on 15 sites a nm².", "collisions_per_site_and_s_at_10_Pa": [5000.0, 4500.0, 4200.0], "log10_chance_per_collision": {"rev-vdW-DF2": [0.0, 0.0, 0.0], "r²SCAN+rVV10": [0.0, 0.0, 0.0], "optB88-vdW": [0.0, 0.0, 0.0], "RPBE": [-18.5, -16.2, -14.5], "range": [18.5, 16.2, 14.5], "range_without_RPBE": [0.0, 0.0, 0.0]}}}, "in_rev-vdW-DF2": {"apart": {"Ni(dmap)2*": "Ni to 2 Ni; O to 1 Ni (×2)", "Ni(CH3N(CH2)CH2CH(CH3)O)(dmap)*": "Ni to 2 Ni; C to 2 Ni; N to 1 Ni; O to 1 Ni (×2)", "H*": "H to 3 Ni"}, "along_the_path": {"before": {"eV_against_the_top_on_the_structures_mesh": -0.79, "parting_C36–H38_Å": 1.1, "bonded": "Ni to 2 Ni; O to 1 Ni (×2)"}, "top": {"eV_against_the_top_on_the_structures_mesh": 0.0, "parting_C36–H38_Å": 1.53, "bonded": "Ni to 2 Ni; O to 1 Ni (×2); C to 1 Ni; H to 1 Ni"}, "after": {"eV_against_the_top_on_the_structures_mesh": -0.4, "parting_C36–H38_Å": 2.62, "bonded": "Ni to 2 Ni; O to 1 Ni (×2); C to 1 Ni; H to 3 Ni"}}, "at_the_top": {"bonds_to_the_slab_Å": {"Ni1–Ni(s)": [2.42, 2.48], "O8–Ni(s)": [1.95], "O27–Ni(s)": [1.95], "C36–Ni(s)": [2.13], "H38–Ni(s)": [1.57]}, "own_bonds_Å": {"C2–C6": 1.52, "Ni1–O8": 1.89, "C6–O8": 1.44, "C6–C9": 1.52, "Ni1–N12": 2.21, "C9–N12": 1.48, "N12–C13": 1.47, "N12–C17": 1.47, "C21–C25": 1.52, "Ni1–O27": 1.89, "C25–O27": 1.43, "C25–C28": 1.52, "C28–N31": 1.47, "N31–C32": 1.47, "N31–C36": 1.47}, "bader_charge_e": -0.35, "bader_charges_e": {"Ni1": 0.72, "C2": 0.0, "C6": 0.5, "O8": -1.0, "C9": 0.29, "N12": -0.93, "C13": 0.29, "C17": 0.31, "C21": 0.01, "C25": 0.5, "O27": -1.0, "C28": 0.29, "N31": -0.94, "C32": 0.32, "C36": 0.15}, "work_function_eV": {"clean": 5.34, "with_it": 3.39}, "d_band_centre_of_the_bonded_atoms_when_clean_eV": -1.46, "moment_of_the_cell_μB": {"clean": 64.57, "with_it": 63.77}, "largest_move_of_a_slab_atom_Å": 0.2, "wavenumbers_cm-1": "829i 52 62 67 82 99 111 120 131 149 169 173 187 188 196 214 228 235 240 247 255 270 287 299 320 326 338 372 384 396 406 426 448 475 483 499 514 523 566 599 743 811 819 820 822 873 893 899 903 975 991 1004 1017 1044 1045 1069 1070 1076 1098 1108 1111 1117 1145 1159 1165 1228 1229 1246 1248 1268 1281 1291 1297 1321 1336 1341 1344 1377 1380 1385 1396 1404 1408 1411 1413 1414 1416 1418 1422 1436 1445 1453 1459 1548 2742 2833 2834 2847 2859 2859 2870 2872 2875 2877 2881 2905 2934 2959 2965 2987 2998 3005 3014 3016 3019 3041 3053", "structure_Å": "Ni1 0.00 0.00 2.10; C2 3.80 -1.38 3.04; H3 4.37 -0.86 2.24; H4 4.37 -1.26 3.97; H5 3.74 -2.44 2.78; C6 2.41 -0.78 3.19; H7 1.95 -1.25 4.08; O8 1.54 -1.09 2.09; C9 2.44 0.73 3.39; H10 3.10 1.03 4.22; H11 2.82 1.19 2.46; N12 1.06 1.21 3.61; C13 0.93 2.65 3.30; H14 1.54 3.26 4.00; H15 -0.12 2.95 3.38; H16 1.27 2.83 2.27; C17 0.69 1.02 5.03; H18 0.79 -0.03 5.31; H19 -0.35 1.34 5.18; H20 1.34 1.63 5.68; C21 -3.78 1.37 3.13; H22 -4.38 1.13 4.02; H23 -4.39 1.14 2.23; H24 -3.56 2.45 3.12; C25 -2.48 0.57 3.13; H26 -1.98 0.75 4.10; O27 -1.58 1.03 2.12; C28 -2.72 -0.93 2.99; H29 -3.20 -1.11 1.99; H30 -3.44 -1.30 3.75; N31 -1.46 -1.68 3.05; C32 -1.10 -1.98 4.44; H33 -0.08 -2.39 4.47; H34 -1.79 -2.72 4.88; H35 -1.14 -1.07 5.04; C36 -1.50 -2.93 2.29; H37 -2.47 -3.45 2.38; H38 -0.71 -2.45 1.07; H39 -0.70 -3.60 2.64; Ni(s) -0.59 -0.98 -0.03; Ni(s) 0.66 1.16 0.01; Ni(s) 1.91 -1.00 0.18; Ni(s) -1.86 1.15 0.19; Ni(s) -1.83 -3.13 0.20"}}, "notes": ["Whatever has over nine atoms other than H is in a wider cell than the rest. Each energy is taken against its own cell's clean slab.", "In RPBE the reactant lies above the free molecule at this structure, so that method's rates here mean little."], "doubts": ["Some of these results are doubtful; see the notes after them."], "notes_on_the_results": {"doubts": ["Ni(CH3N(CH2)CH2CH(CH3)O)(dmap)* changes the cell's moment by -0.9 μB in rev-vdW-DF2, but by +1.1 in r²SCAN+rVV10, so their magnetic states may differ."]}, "run_times": ["a search for a fragment's poses with the learned potential PET-MAD (139 atoms): 2,435 s on 16 vCPUs (AMD EPYC).", "a search for a step's saddles with the learned potential PET-MAD (139 atoms): 1,280 s on 16 vCPUs (AMD EPYC).", "rev-vdW-DF2 search for a saddle and its ends in our DFT code, with the learned potential PET-MAD choosing the steps, 2 runs (139 atoms): 2,064 to 2,953 s each on 16 vCPUs (AMD EPYC).", "rev-vdW-DF2 relaxation of a slab in our DFT code (100 atoms): 535 s on 16 vCPUs (Intel Xeon).", "rev-vdW-DF2 single point on a slab in our DFT code, with a search for lower electronic states, 3 runs (100 to 139 atoms): 339 to 577 s each on 16 vCPUs (AMD EPYC, Intel Xeon).", "r²SCAN+rVV10 single point on a slab in our DFT code, with a search for lower electronic states, 2 runs (100 to 139 atoms): 732 to 3,675 s each on 16 vCPUs (Intel Xeon).", "optB88-vdW single point on a slab in our DFT code, with a search for lower electronic states, 2 runs (100 to 139 atoms): 358 to 526 s each on 16 vCPUs (AMD EPYC, Intel Xeon).", "RPBE single point on a slab in our DFT code, with a search for lower electronic states, 2 runs (100 to 139 atoms): 308 to 389 s each on 16 vCPUs (AMD EPYC, Intel Xeon).", "searches for saddles and their ends with a learned potential, and not DFT (139 atoms): 23 s on one shared H100.", "rev-vdW-DF2 force constants of an adsorbate by finite differences in our DFT code, 7 runs (139 atoms): 1,795 to 5,870 s each on 16 vCPUs (AMD EPYC, Intel Xeon)."]}